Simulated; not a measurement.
{"formula": "Ti2Mn2Sn", "space_group": "Cmmm", "property": "Mössbauer parameters", "of": {"nucleus": "119Sn"}, "method": {"name": "r²SCAN", "program": "dft", "known_error": "In our tests its isomer shifts missed 27 measured ones by 0.12 mm/s on average, and its splittings were typically a quarter off, and too large for tin(II)."}, "notes": ["The parameters are for atoms at rest. Velocities are for the γ ray of 23.87 keV. The splitting has the sign of eQVzz, for the excited level's tabulated quadrupole moment Q of −132 mb (Stone, IAEA, INDC(NDS)-0833, 2021).", "The hyperfine field rests on the calculated magnetic order, leaves out its orbital and dipolar parts, and isn't given as a value. At Sb in Pd₂MnSb it was 15% too large (Phys. Rev. C 13, OSTI 7362589).", "The isomer shift is against CaSnO₃ or SnO₂, from the density at the nucleus by a straight line that is fitted to the measured shifts of 27 sites. How well it ranks similar crystals hasn't been tested.", "Spin–orbit coupling is left out, which can move the gradients at and beside Sn. In our tests it moved some heavy elements' by next to nothing, and Bi's in Bi₂Se₃ by over half.", "The gradients are those of the magnetic state, whose order, uneven filling of the orbitals or slight distortion can give a site a gradient or an asymmetry that the structure's symmetry forbids.", "Where the asymmetry is near 1, the signs and Vzz's axis say little.", "The remaining notes are on the crystal's structure and ground state.", "r²SCAN can give a metal moments that are too large, or that the real one lacks, and can choose the wrong order.", "r²SCAN's large moments on Mn made several metals' volumes over 5% too large in our tests."], "values": {"sites": {"Sn": {"isomer_shift_mm_per_s": 1.81, "quadrupole_splitting_mm_per_s": -1.61, "Vzz_1e21_V_per_m2": 17.1, "asymmetry": 0.93, "Vzz_axis": "along c", "contact_hyperfine_field_T": null}}}, "structure": {"cell": {"a": 4.047, "b": 13.606, "c": 3.134}, "sites": [["Ti", "4i", 0, 0.1366, 0], ["Mn", "4j", 0, 0.3051, 0.5], ["Sn", "2c", 0.5, 0, 0.5]], "relaxed_in": "r²SCAN", "starting_structure": "a guess, made by putting other elements into a known structure and scaling its cell"}, "ground_state": {"method": "r²SCAN", "program": "dft", "energy_above_hull_meV_per_atom": 166, "magnetic_order": "ferrimagnetic"}, "notes_on_the_results": {"notes": ["At Sn the calculation gives a contact hyperfine field of −6.2 T, counted as positive along the crystal's net spin moment.", "By Löwdin's projections, Sn's valence shell holds 1.49 s and 3.24 p electrons, of which the p orbital along the axis of Vzz holds 0.91 electrons, and the two across it 1.16 each on average. These counts move charge from anions to cations, so they compare only between sites with like neighbours, and to about 0.03 electron. In our tests such counts followed large changes of a gradient, but not always those of about 10%. In a few test crystals an s electron was worth about +3.6 mm/s of shift, and a p electron −0.4.", "The remaining notes are on the crystal's structure and ground state.", "The search of magnetic orders also led to another form, with space group Cmmm and 17.34 Å³ per atom, which is 30 meV per atom lower, and which the energy above the hull doesn't count."]}, "run_times": {"this_property": ["r²SCAN single point with electric field gradients, 2 runs (5 atoms, spin-polarised): 32 s (2,176 k-points) and 77 s (4,480 k-points) on 16 vCPUs (AMD EPYC).", "r²SCAN single point (5 atoms, 960 k-points, spin-polarised): 77 s on 4 vCPUs (AMD EPYC).", "Together these used 34 vCPU-minutes."]}}